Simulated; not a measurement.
{"formula": "Na2Zn2O3", "space_group": "P2_1/c", "property": "orbital make-up of the electronic states", "method": {"name": "r²SCAN, with Löwdin's projections of the states", "program": "our DFT code", "known_error": "In our tests on 61 crystals, our DFT code and VASP agreed within 0.05 eV on a centre and 1 point on a share nine times in ten, but another choice of orbitals often changes a share by 10 to 60% of itself, and typically moves a centre by 0.1 eV, or by 0.3 for an early metal's d and 0.7 for a metal's p."}, "notes": ["Our DFT code projects the states on free atoms' orbitals, made orthogonal by Löwdin's method, and our own script averages over energy, so counts and shares are approximate.", "A shell's centre is the mean energy of the middle 80% of its filled states, over all its element's atoms, and its marks are the means around their 10% and 90% points. Its count includes its share of the bonds, so a formally empty shell has one too.", "What a shell has below the lowest energy that is counted, as in the 2s bands of N, O and F, is left out, so its count can be short.", "In our tests against measurement (in arXiv:1505.05245 and arXiv:2007.11150), r²SCAN put the d states of Zn and Cd 1.6 to 3.2 eV too high.", "Energies are from the valence-band top, and states are counted down to −12 eV, or −17 for Zn 3d. A shell may have gaps between its marks, so its centre is a mean and needn't be a level. Weight in a distant band can pull a mark far out, and the centre too.", "The shares of the highest filled and the lowest empty state are means over any states that are degenerate with them. Those within 0.3 eV can differ, since a flatter band nearby can outweigh that state.", "The remaining notes are on the crystal's structure and ground state.", "A real form can lie above another if it is made at high pressure or temperature. DFT can also misrank two forms, as r²SCAN puts rutile above anatase, and hcp Co above bcc.", "The gap of an oxide of Zn, Cd, In or tetravalent Sn in r²SCAN is often half the real one."], "caution": "Some of these results are doubtful; see the notes after them.", "structure": {"cell": {"a": 5.782, "b": 5.88, "c": 5.925, "beta": 118.13}, "sites": [["Na", "4e", 0.1383, 0.1565, 0.4037], ["Zn", "4e", 0.3406, 0.6233, 0.5786], ["O", "2a", 0, 0, 0], ["O", "4e", 0.3586, 0.5886, 0.2453]], "relaxed_in": "r²SCAN", "starting_structure": "a calculated one from the Materials Project"}, "values": {"filled_shells": {"Zn 3d": {"electrons_per_atom": 9.9, "centre_eV": -4.82, "lower_mark_eV": -5.7, "upper_mark_eV": -2.4}, "O 2p": {"electrons_per_atom": 5.4, "centre_eV": -2.34, "lower_mark_eV": -5.5, "upper_mark_eV": -0.6}}, "shares_within_0.3_eV_of_the_valence_band_top_percent": {"O 2p": 77, "Zn 3d": 20, "the rest": 2}, "shares_within_0.3_eV_of_the_conduction_band_bottom_percent": {"O 2p": 9, "Zn 3d": 1, "the rest": 90}, "shares_of_the_highest_filled_state_percent": {"O 2p": 77, "Zn 3d": 22, "the rest": 2}, "shares_of_the_lowest_empty_state_percent": {"O 2p": 3, "Zn 3d": 1, "the rest": 97}}, "ground_state": {"method": "r²SCAN", "program": "our DFT code", "energy_above_hull_meV_per_atom": 6, "magnetic_order": "none"}, "notes_on_the_results": {"notes": ["The rest of the states lies in shells that aren't named, such as most elements' outer s, or in no orbital, as between the atoms. At the conduction-band bottom it is so large that the named shells are a poor description. Most metals' empty p shells aren't projected on, so their neighbours' counts and shares take in part of that weight.", "The remaining notes are on the crystal's structure and ground state.", "The crystal lies 6 meV per atom above another structure of this formula, one from the Materials Project in space group P4_32_12."]}, "run_times": {"this_property": ["Our DFT code, r²SCAN single point with density of states (14 atoms, 5×5×5 k-mesh, 1,210-point k-mesh for the density of states): 24 s on 16 vCPUs (AMD EPYC)."]}}